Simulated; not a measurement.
{"formula": "FrMnMo2O8", "space_group": "C2/m", "property": "altermagnetism and spin splitting", "method": {"name": "r²SCAN+U (U = 1.7 eV on Mn and 2.7 eV on Mo)", "program": "dft", "known_error": "Its classing of a given order agreed with a second analysis for all 137 antiferromagnets in our tests, so it is as sure as the calculated order and structure."}, "notes": ["These values belong to the calculated collinear order, which may well not be the real one, and another order would have others.", "In the calculated order, spins are opposed in half of the Mn–Mn pairs at 5.62 Å and in all at 5.66 Å. The real crystal's pattern can be another.", "The values leave out spin–orbit coupling.", "The remaining notes are on the crystal's structure and ground state.", "Nearly all the compounds of Fr from which the hull is built are copies of like elements' compounds, so a missing competing phase is likelier than usual.", "In our tests on oxides, the gap in r²SCAN with a U missed measured ones by 0.5 eV on average, and was about as often too wide as too narrow.", "r²SCAN+U can choose the wrong magnetic order, or give one to a crystal that really has none."], "values": {"is_altermagnet": false, "largest_spin_moment_within_a_sphere_μB": 3.33}, "structure": {"cell": {"a": 9.719, "b": 5.662, "c": 8.607, "beta": 91}, "sites": [["Fr", "2a", 0, 0, 0], ["Mn", "2c", 0, 0, 0.5], ["Mo", "4i", 0.3639, 0, 0.686], ["O", "4i", 0.2161, 0, 0.5698], ["O", "4i", 0.3212, 0, 0.88], ["O", "8j", 0.0343, 0.2388, 0.3471]], "relaxed_in": "r²SCAN+U (U = 1.7 eV on Mn and 2.7 eV on Mo)", "starting_structure": "a guess, made by putting other elements into another crystal's structure, with its cell estimated from like compounds, by learned potentials and a fit to DFT's volumes"}, "ground_state": {"method": "r²SCAN+U", "program": "dft", "energy_above_hull_meV_per_atom": 3, "magnetic_order": "antiferromagnetic"}, "notes_on_the_results": {"notes": ["It isn't an altermagnet, since a translation takes one spin's atoms to the other's, which makes the two spins' bands the same at every k-point. None of the orders that were searched is one."]}}